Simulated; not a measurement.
{"formula": "Sc2Pd4ZnSn", "space_group": "R-3m", "property": "orbital make-up of the electronic states", "method": {"name": "r²SCAN, with Löwdin's projections of the states", "program": "our DFT code", "known_error": "In our tests on 61 crystals, our DFT code and VASP agreed within 0.05 eV on a centre and 1 point on a share nine times in ten, but another choice of orbitals often changes a share by 10 to 60% of itself, and typically moves a centre by 0.1 eV, or by 0.3 for an early metal's d and 0.7 for a metal's p."}, "notes": ["Our DFT code projects the states on free atoms' orbitals, made orthogonal by Löwdin's method, and our own script averages over energy, so counts and shares are approximate.", "A shell's centre is the mean energy of the middle 80% of its filled states, over all its element's atoms, and its marks are the means around their 10% and 90% points. Its count includes its share of the bonds, so a formally empty shell has one too.", "In our tests against measurement (in arXiv:1505.05245 and arXiv:2007.11150), r²SCAN put the d states of Zn and Cd 1.6 to 3.2 eV too high.", "Energies are from the Fermi level, and states are counted down to −12 eV, or −17 for Sc 3d, Zn 3d, Sn 5s and Sn 5p. A shell may have gaps between its marks, so its centre is a mean and needn't be a level. Weight in a distant band can pull a mark far out, and the centre too.", "Densities of states are of both spins, and are converged to about 5%, except beside narrow peaks and in dips. Those at the Fermi level are averaged over about 0.1 eV, so beside a steep edge they take in its tail.", "The rest of the states lies in shells that aren't named, such as most elements' outer s, or in no orbital, as between the atoms. Most metals' empty p shells aren't projected on, so their neighbours' counts and shares take in part of that weight.", "The d shell of Sc is wide enough to take in part of the neighbours' states, so its weight in the filled states and at the Fermi level can be too high.", "These states are calculated without spin–orbit coupling, which would split Sn 5p."], "structure": {"cell": {"a": 4.535, "c": 22.411}, "sites": [["Sc", "6c", 0, 0, 0.2519], ["Pd", "6c", 0, 0, 0.1207], ["Pd", "6c", 0, 0, 0.3718], ["Zn", "3a", 0, 0, 0], ["Sn", "3b", 0, 0, 0.5]], "relaxed_in": "r²SCAN", "starting_structure": "a calculated one from the Alexandria database"}, "values": {"filled_shells": {"Sc 3d": {"electrons_per_atom": 1.8, "centre_eV": -2.68, "lower_mark_eV": -5.4, "upper_mark_eV": -0.3}, "Pd 4d": {"electrons_per_atom": 9.4, "centre_eV": -3.47, "lower_mark_eV": -4.8, "upper_mark_eV": -2.2}, "Zn 3d": {"electrons_per_atom": 10.0, "centre_eV": -7.25, "lower_mark_eV": -7.3, "upper_mark_eV": -6.9}, "Sn 5s": {"electrons_per_atom": 1.4, "centre_eV": -8.08, "lower_mark_eV": -9.4, "upper_mark_eV": -2.2}, "Sn 5p": {"electrons_per_atom": 3.2, "centre_eV": -3.27, "lower_mark_eV": -5.5, "upper_mark_eV": -0.5}}, "states_at_the_fermi_level_per_eV_per_atom": 0.34, "mean_states_per_eV_per_atom_in_ranges_from_the_fermi_level": {"−1.5 to 0 eV": 0.43, "−0.3 to 0 eV": 0.4, "0 to 0.3 eV": 0.36, "0 to 1.5 eV": 0.43}, "shares_at_the_fermi_level_percent": {"Sc 3d": 38, "Pd 4d": 22, "Sn 5p": 12, "Sn 5s": 1, "the rest": 27}, "states_at_the_fermi_level_per_eV_per_atom_of_its_element": {"Sc 3d": 0.51, "Pd 4d": 0.15, "Zn 3d": 0.005, "Sn 5s": 0.029, "Sn 5p": 0.32}}, "ground_state": {"method": "r²SCAN", "program": "our DFT code", "energy_above_hull_meV_per_atom": 6, "magnetic_order": "none"}, "notes_on_the_results": {"notes": ["Within 1.5 eV of the Fermi level the density of states, per eV and atom and averaged over about 0.1 eV, is highest (0.81) at −0.80 eV. It stays above half of that from −0.97 to −0.12 eV. Within 1.5 eV of the Fermi level it is lowest (0.17) at −1.15 eV."]}, "run_times": {"this_property": ["Our DFT code, r²SCAN single point with density of states (8 atoms, 9×9×9 k-mesh, 17×17×17 k-mesh for the density of states): 27 s on 16 vCPUs (AMD EPYC)."]}}